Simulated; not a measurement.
{"formula": "BiSc2RuO8", "space_group": "Cmmm", "property": "relaxed structure and formation energy", "method": {"name": "r²SCAN", "program": "dft", "known_error": "On oxides and halides in our tests, it missed measured formation enthalpies by 0.07 eV per atom and volumes by 1% on average. Its competing phases and elements may have used one too. Put on one zero, their energies agreed within 0.13 meV per atom in nine of ten, but about one magnetic run in fifty ended in another state."}, "notes": ["A learned potential took the relaxation's first steps, and DFT finished it. No distortion of lower symmetry was looked for, except any that an order of spins or orbitals brings, so the crystal may be unstable against one.", "The values with spin–orbit coupling rest on a further run, with no atom moved and the spins started along c. All the others leave it out. In our tests on four compounds of Pb, formation energies lay 0.12 eV per atom below measured enthalpies on average without the coupling, and 0.03 below with it.", "The hull is built from a list of measured and predicted phases of these elements, in the same method. Most of those were relaxed by a learned potential and then loosely by DFT, which in a few left the potential's cell as it was.", "In our tests the cohesive energies of 22 transition metals missed by 0.4 eV per atom on average, and a compound carries its elements' errors in proportion.", "Without spin–orbit coupling, which lowers free atoms of Tl, Pb, Bi and Po, the cohesive energy is too high.", "A label such as O1 counts that element's sites, in the structure's order.", "Our list of phases has no other structure of this formula, so none was compared.", "Its gap is called direct or indirect in the zone of the magnetic cell, which is twice as large as the crystal's primitive cell and folds its bands.", "The magnetic orders were compared without spin–orbit coupling, which is strong on Ru, and can change which is lowest.", "r²SCAN can choose the wrong magnetic order, or give one to a crystal that really has none."], "caution": "Some of these results are doubtful; see the notes after them.", "values": {"formation_energy_eV_per_atom": -2.169, "energy_above_hull_meV_per_atom": 37, "cohesive_energy_eV_per_atom": 5.45, "band_gap_eV": 0.34, "gap_is_direct": false, "least_direct_gap_eV": 0.41, "density_g_per_cm3": 6.01, "volume_Å3_per_atom": 12.17, "magnetic_order": "antiferromagnetic", "kind_of_order_is_decided_in_this_method": true, "net_moment_μB_per_formula_unit": 0.0, "formation_energy_with_spin_orbit_eV_per_atom": -2.13, "band_gap_with_spin_orbit_eV": 0.34, "dimensions_of_bonding": 3, "is_polar": false, "nearest_neighbours_Å": {"Ru–O": 1.88, "Sc–O": 2.05, "Bi–O": 2.09}, "neighbours": {"Bi": "6 O (2 at 2.09 and 4 at 2.17 Å) [BiO₆ octahedron, angles 74 to 106°]", "Sc": "6 O (2 at 2.05, 2 at 2.11 and 2 at 2.16 Å) [ScO₆ octahedron, angles 76 to 100°]", "Ru": "6 O (2 at 1.88 and 4 at 1.97 Å) [RuO₆ octahedron, angles 83 to 97°]", "O1": "2 Sc at 2.05 Å and 1 Bi at 2.09 Å", "O2": "1 Ru at 1.88 Å and 2 Sc at 2.16 Å", "O3": "1 Ru at 1.97 Å, 1 Sc at 2.11 Å and 1 Bi at 2.17 Å"}, "shortest_distances_of_other_pairs_Å": {"Sc–Sc": 3.19, "Bi–Ru": 3.21, "Sc–Ru": 3.7, "Bi–Sc": 3.71}, "lowest_mixture_of_other_formulas": [{"formula": "BiRuO4", "space_group": "P2_1/c", "share_of_atoms": 0.5, "formation_energy_eV_per_atom": -1.193, "structure_is_from": "Alexandria"}, {"formula": "Sc2O3", "space_group": "Ia-3", "share_of_atoms": 0.417, "formation_energy_eV_per_atom": -3.857, "structure_is_from": "the Materials Project"}, {"formula": "O2", "space_group": "C2/m", "share_of_atoms": 0.083, "formation_energy_eV_per_atom": -0.028, "structure_is_from": "the Materials Project"}], "energy_above_that_mixture_meV_per_atom": 37}, "structure": {"cell": {"a": 6.676, "b": 6.806, "c": 6.426}, "sites": [["Bi", "2a", 0, 0, 0], ["Sc", "4l", 0, 0.5, 0.2516], ["Ru", "2d", 0, 0, 0.5], ["O", "4g", 0.3123, 0, 0], ["O", "4h", 0.2811, 0, 0.5], ["O", "8n", 0, 0.1908, 0.2702]], "relaxed_in": "r²SCAN", "before_relaxation": {"source": "a calculated one from the Alexandria database", "space_group": "Cmmm", "cell": {"a": 6.776, "b": 6.906, "c": 6.496}, "sites": [["Bi", "2a", 0, 0, 0], ["Sc", "4l", 0, 0.5, 0.2525], ["Ru", "2d", 0, 0, 0.5], ["O", "4g", 0.3159, 0, 0], ["O", "4h", 0.2835, 0, 0.5], ["O", "8n", 0, 0.1912, 0.2748]]}}, "notes_on_the_results": {"notes": ["Through its 6 O, Bi shares edges with 2 Ru, and corners with 8 Sc. Through its 6 O, Sc shares edges with 2 Sc, and corners with 4 Bi and 4 Ru. Through its 6 O, Ru shares edges with 2 Bi, and corners with 8 Sc.", "The formation energy is relative to rhombohedral Bi, hcp Sc (ferromagnetic in r²SCAN, unlike the real metal; the moments lower that metal by about 40 meV per Sc atom), hcp Ru and O₂ molecules.", "Spin–orbit coupling changes the gap by at most a third, and on average narrows the direct gaps by under a third of the least one, so the bands are taken not to be inverted by it.", "Without a U, the gap in r²SCAN of a compound with moments on an open d shell can be several times too narrow."]}, "run_times": {"relaxation_and_ground_state": ["The learned potential PET-MAD, first guess at the structure, which DFT may not use (12 atoms): 14 s on 4 vCPUs (AMD EPYC).", "r²SCAN single point, 6 runs (12 atoms): from 13 s (72 k-points, spin-polarised) to 35 s (256 k-points, spin-polarised, light settings) on 4 vCPUs (AMD EPYC), summing to 2.0 min.", "r²SCAN single point, 8 runs (spin-polarised): from 14 s (24 atoms, 96 k-points, light settings) to 24 s (24 atoms, 384 k-points) on 16 vCPUs (AMD EPYC), summing to 2.2 min.", "r²SCAN relaxation (12 atoms, 256 k-points, spin-polarised, 7 steps): 17 s on 16 vCPUs (AMD EPYC).", "r²SCAN single point with band energies, 3 runs (24 atoms, spin-polarised): from 12 s (48 k-points, bands at 12 k-points) to 55 s (384 k-points, bands at 95 k-points) on 16 vCPUs (AMD EPYC), summing to 1.9 min.", "r²SCAN+SOC single point with band energies, 2 runs (24 atoms, 48 k-points): 1.9 min (bands at 12 k-points) and 8.2 min (with a search for the band edges over many further k-points) on 16 vCPUs (AMD EPYC).", "Together these used 4.0 vCPU-hours."]}}